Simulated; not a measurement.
{"formula": "EuPdF6", "space_group": "R-3", "property": "refractive index and optical absorption", "method": {"name": "r²SCAN by independent particles, moved to HSE06's gap, without excitons, local fields, phonons or spin–orbit coupling", "program": "dft", "known_error": "We have no test on magnets, and in our tests on 54 other crystals with direct gaps over 1.2 eV, it missed the refractive index measured below the gap by 3% on average."}, "notes": ["Spin–orbit coupling, which is left out, splits a partly filled f shell, and may change the gap and this spectrum markedly.", "The onsets share the error of HSE06's gap. In our one test on a magnet of a 4d or 5d metal HSE06's gap was about 2 eV wider than the measured one, and in 44 magnetic insulators of 3d metals it missed by 0.7 eV on average.", "Coordinates of k are in the reciprocal axes of the conventional cell.", "The remaining notes are on the crystal's structure and ground state.", "r²SCAN puts Eu's filled 4f levels too high, which narrows the gap of a compound of divalent Eu or closes it, and its volume can be 5% too small. It also binds trivalent Eu too weakly, by about 0.6 eV for each Eu atom beyond its usual error, in our test against measurement.", "Beside the open 4f shell of trivalent Ce, Eu or Yb, the gap in r²SCAN usually opens at the 4f levels, and was 4 to 8 times too narrow in our tests on five oxides.", "r²SCAN can choose the wrong magnetic order, or give one to a crystal that really has none."], "caution": "Some of these results are doubtful; see the notes after them.", "structure": {"cell": {"a": 5.346, "c": 15.156}, "sites": [["Eu", "3a", 0, 0, 0], ["Pd", "3b", 0, 0, 0.5], ["F", "18f", 0.0269, 0.372, 0.2452]], "relaxed_in": "r²SCAN", "starting_structure": "a calculated one, made by putting other elements into a structure from the Materials Project or the Crystallography Open Database and relaxing it with the learned potential PET-OMat"}, "values": {"refractive_index_at_long_wavelengths": 2.05, "electronic_permittivity": 4.19, "refractive_index_at_589_nm": 2.87, "refractive_index_at_589_nm_by_polarisation": {"across c": 2.77, "along c": 3.07}, "birefringence_at_long_wavelengths": 0.903, "birefringence_at_589_nm": 2.487, "abbe_number": null, "onset_of_direct_absorption_at_1_per_μm_eV": 2.34, "onset_above_band_gap_eV": 0.06, "onset_of_direct_absorption_at_10_per_μm_eV": 2.34, "direct_absorption_at_589_nm_per_μm": 0, "efficiency_of_an_ideal_solar_cell_0.5_μm_thick_by_direct_absorption_percent": 15.2}, "ground_state": {"method": "r²SCAN", "program": "dft", "energy_above_hull_meV_per_atom": 90, "magnetic_order": "ferromagnetic"}, "notes_on_the_results": {"notes": ["Every transition is moved up by 1.98 eV, which makes the least direct gap 2.34 eV, as in HSE06. The band gap in HSE06 is 2.28 eV, and without phonons nothing is absorbed between the two.", "The transition across r²SCAN's least direct gap, at a point near k = (0.35, −0.03, 1.11), is weak: its Kane energy 2|p|²/m is 0.15 eV, as a mean over polarisations (0.14 across c and 0.17 along c). No transition at that point up to 3.0 eV higher has a mean Kane energy of 1 eV. But absorption is strong just above that gap, so the transition across the least direct gap doesn't describe the edge.", "Some polarisation reaches 1 per μm at 2.34 eV, and at 2.43 eV all of them do, a spread of 0.09 eV.", "Up to 9 eV, the mean ε₂, smoothed by 0.1 eV, has 5 peaks, of which the lowest in energy and the most prominent are 16 at 2.5 eV, 0.70 at 4.2 eV, 2.4 at 6.8 eV and 4.9 at 8.1 eV.", "The mean index doesn't rise from 656 nm to 486, where it is 2.52 and 2.27, so it has no Abbe number.", "Sunlight (AM1.5G) offers 9.3 mA/cm² above the band gap of 2.28 eV, of which a film 500 nm thick on a mirror, with no reflection at its front, absorbs 8.4 by direct transitions. With only the radiative loss of a perfect absorber with that gap, a film's efficiency would be 15.2%. That is as uncertain as the absorption near the edge.", "The shift exceeds the gap that it corrects, so the strength of the absorption near the edge is uncertain. Where that absorption is strong, the index is uncertain too, even at long wavelengths. In a magnet one shift for all transitions is crude, and those within an ion's own shell, which colour many such crystals, are missing. Its magnetic order, with its orbitals, has less symmetry than the given structure, and so adds to any difference between polarisations. Domains, or warmth, would average that part out. r²SCAN misplaces the f levels of Eu, so the transitions from or to them are unreliable.", "The order of its spins splits polarisations that the given structure makes alike, so the spread of the onsets is unsure, and the birefringence may owe something to that order.", "The remaining notes are on the crystal's structure and ground state.", "Its Eu has a moment of about 6 μB, which marks it as trivalent, or nearly so. The real trivalent ion has no moment in its ground state, since its orbital moment, which is left out here, cancels its spin. r²SCAN also puts its one empty majority-spin 4f level at or just above the Fermi level, which closes any real gap or makes it far too narrow.", "A distortion to a lower symmetry strains the crystal by up to 2.5% and shifts atoms by up to 0.07 Å, which is averaged out in the structure that is given."]}, "run_times": {"this_property": ["HSE06 single point with band energies (8 atoms, 60 k-points, bands at 8 k-points, spin-polarised): 58 s on 16 vCPUs (Intel Xeon).", "r²SCAN single point with independent-particle optics (8 atoms, 294 k-points, 86 bands, k·p interpolation between the k-points, spin-polarised): 35 s on 16 vCPUs (Intel Xeon).", "r²SCAN single point with independent-particle optics (8 atoms, 294 k-points, 1 k-point for the optics, 28 empty bands, spin-polarised): 2.5 min on 16 vCPUs (Intel Xeon).", "Together these used 64 vCPU-minutes."]}}